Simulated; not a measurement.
{"formula": "SrAgGe2", "space_group": "P2_1/m", "property": "relaxed structure and formation energy", "method": {"name": "r²SCAN", "program": "dft", "known_error": "On alloys and other crystals with few anions or none in our tests, it missed measured formation enthalpies by 0.05 eV per atom and volumes by 1.5% on average. Its competing phases and elements may have used any of our builds. Put on one zero, their energies agreed within 0.13 meV per atom in nine of ten, but about one magnetic run in fifty ended in another state."}, "notes": ["A learned potential took the relaxation's first steps, and DFT finished it. No distortion of lower symmetry was looked for, except any that an order of spins or orbitals brings, so the crystal may be unstable against one.", "The hull is built from a list of measured and predicted phases of these elements, in the same method. Most of those were relaxed by a learned potential and then loosely by DFT, which in a few left the potential's cell as it was.", "In our tests the cohesive energies of 22 transition metals missed by 0.4 eV per atom on average, and a compound carries its elements' errors in proportion.", "The states at the Fermi level are averaged over about 0.1 eV.", "A label such as Ge1 counts that element's sites, in the structure's order.", "The formation energy is relative to fcc Sr (ferromagnetic in r²SCAN, unlike the real metal; the moments lower that metal by about 8 meV per Sr atom), fcc Ag and diamond Ge."], "structure": {"cell": {"a": 4.704, "b": 4.078, "c": 9.768, "beta": 99.35}, "sites": [["Sr", "2e", 0.0692, 0.25, 0.1967], ["Ag", "2e", 0.4, 0.25, 0.6581], ["Ge", "2e", 0.4558, 0.25, 0.9268], ["Ge", "2e", 0.8386, 0.25, 0.518]], "relaxed_in": "r²SCAN", "before_relaxation": {"source": "a calculated one from the Alexandria database", "space_group": "P2_1/m", "cell": {"a": 4.686, "b": 4.166, "c": 9.859, "beta": 99.52}, "sites": [["Sr", "2e", 0.0688, 0.25, 0.1969], ["Ag", "2e", 0.3956, 0.25, 0.6595], ["Ge", "2e", 0.4629, 0.25, 0.9277], ["Ge", "2e", 0.8305, 0.25, 0.5156]]}}, "values": {"formation_energy_eV_per_atom": -0.41, "energy_above_hull_meV_per_atom": 41, "cohesive_energy_eV_per_atom": 3.52, "band_gap_eV": 0.0, "states_at_fermi_level_per_eV_per_atom": 0.24, "unenhanced_sommerfeld_coefficient_mJ_per_K2_per_mol_of_atoms": 0.56, "density_g_per_cm3": 6.12, "volume_Å3_per_atom": 23.11, "magnetic_order": "none", "dimensions_of_bonding": 3, "is_polar": false, "nearest_neighbours_Å": {"Ge–Ge": 2.49, "Ag–Ge": 2.6, "Sr–Ge": 3.28}, "neighbours": {"Sr": "9 Ge at 3.28 to 3.58 Å and 4 Ag (2 at 3.35 and 2 at 3.47 Å)", "Ag": "5 Ge at 2.60 to 2.78 Å and 4 Sr (2 at 3.35 and 2 at 3.47 Å)", "Ge1": "2 Ge at 2.49 Å, 1 Ag at 2.60 Å and 6 Sr at 3.28 to 3.58 Å", "Ge2": "2 Ge at 2.60 Å, 4 Ag (1 at 2.65, 1 at 2.77 and 2 at 2.78 Å) and 3 Sr (2 at 3.42 and 1 at 3.48 Å)"}, "shortest_distances_of_other_pairs_Å": {"Ag–Ag": 3.94}, "lowest_mixture_of_other_formulas": [{"formula": "Sr2AgGe3", "space_group": "Fmmm", "share_of_atoms": 0.5, "formation_energy_eV_per_atom": -0.6, "structure_is_from": "OQMD"}, {"formula": "SrAg2Ge2", "space_group": "I4/mmm", "share_of_atoms": 0.417, "formation_energy_eV_per_atom": -0.362, "structure_is_from": "the Materials Project"}, {"formula": "Ge", "share_of_atoms": 0.083}], "energy_above_that_mixture_meV_per_atom": 41}, "notes_on_the_results": {"notes": ["Another structure of this formula, one from Alexandria in space group Pnma, lies 20 meV per atom below the crystal. That structure has a formation energy of −0.430 eV per atom and 23.0 Å³ per atom, and is listed with 16 atoms in its primitive cell. On its own mesh of k-points, that structure's gap is zero in r²SCAN.", "No moments survive from a start with parallel spins."]}, "run_times": {"relaxation_and_ground_state": ["The learned potential PET-MAD, first guess at the structure, which DFT may not use (8 atoms): 15 s on 4 vCPUs (AMD EPYC).", "r²SCAN single point, 3 runs (8 atoms): from 17 s (168 k-points, light settings) to 27 s (168 k-points, spin-polarised, light settings) on 4 vCPUs (Intel Xeon), summing to 62 s.", "r²SCAN single point (8 atoms, 504 k-points): 7 s on 16 vCPUs (AMD EPYC).", "r²SCAN relaxation (8 atoms, 210 k-points, 6 steps): 8 s on 16 vCPUs (AMD EPYC).", "r²SCAN single point with band energies (8 atoms, 252 k-points, bands at 348 k-points): 13 s on 16 vCPUs (Intel Xeon).", "Together these used 13 vCPU-minutes."]}}